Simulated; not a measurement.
{"property": "binding energies and charge levels of a defect pair", "host": "monoclinic HfO₂", "formula": "HfO2", "space_group": "P2_1/c", "defect": "C on a site of O next to a vacancy of O", "symbol": "C_O–v_O", "method": "The defects' values and the gaps are calculated by DFT, and not measured. The main ones are the hybrid HSE06's, with PBE0's and r²SCAN's beside them where those were obtained. The program is the DFT code, a plane-wave PAW code, at 420 eV, with one mean-value k-point in each supercell. In every functional the cell is held at r²SCAN's lattice, and the host's sites and the distances between them are r²SCAN's. At each charge r²SCAN relaxed many starts in the small cell (sites, bonds made or broken, spins and random moves), and the best of those in the main cell. HSE06 then relaxed the best few at the charges that might be stable, with further starts where a carrier might settle on one atom. PBE0, whose gap is wider, relaxed HSE06's lowest states again. Charged cells have Kumagai and Oba's correction (Phys. Rev. B 89, 195205), by our own code, with the static permittivity. Band edges are the perfect crystal's in the same functional, a hybrid's from a coarse mesh plus r²SCAN's change to a fine one, and they aren't shifted to the measured gap. As a check of the size, r²SCAN's lowest structures were relaxed again in the large cell. There is no spin–orbit coupling, dispersion term or vibrational energy. Each run's spin is collinear and fixed. Open shells with no net spin were tried only on dangling bonds in a covalent crystal, or where some moments had turned over by themselves. Holes on separate anions were mostly tried only with parallel spins, so their net spin is undecided.", "known_error": "Against 60 measured levels of pairs, most of them in Si and none a deep one in an oxide, this method's HSE06 missed by 0.09 eV on average and by at most 0.42, so close levels or spins may be in the wrong order, and 14 of the 60 came out metastable or at or beyond a band's edge. Against 18 measured binding energies HSE06 missed by 0.21 eV on average and by at most 0.74, nearly always binding too strongly. Other functionals' values weren't checked against measurements. Levels in wide-gap oxides and nitrides are probably less sure, since they move with the share of exact exchange. The large cell moved about 95% of r²SCAN's levels and bindings by 0.09 eV or less, though it tends to move a layered host's further. Searching 61 defects again, with three times the random moves, found a lower state in HSE06 for 5 of them, by 0.2 to 0.5 eV, and at 7 of 183 stable charges.", "definitions": "The two parts are nearest neighbours of their kinds of site, and an interstitial lies beside its partner or on an atom beside it. A binding energy is the separate parts' energy less the pair's, so it's positive where they attract. At a fixed charge the parts share it in the cheapest way that their counted states allow, which may leave a hole (h⁺) or an electron (e⁻) to the crystal. At a given Fermi level each has its own stable charge, and electrons come and go at that level. A neutral defect is the lowest of its neutral state and its charged ones with their carriers given to the crystal, at the band's edge or self-trapped. Each charge has the lowest sites, shape and spin that were found for it, so a level may join states on unlike sites. Levels are thermodynamic. Stable charges, structures and unlabelled values are HSE06's. A level at or just beyond an edge is of a localised state, and may lie inside the real gap, above all where HSE06's is too narrow. Another functional's values are for the same charges, from its own valence band, and may lie outside its own gap. They're left out where no such state was obtained in it, or its lowest isn't counted. A state isn't counted if a carrier has over 30% of its weight spread on the far half of the atoms, so shallow, hydrogen-like levels are missing, and such a donor or acceptor shows as charged across the gap. Nor is one in which the host breaks down at an extreme charge, by joining its anions with more holes than the parts bring or by further atoms leaving their sites, though most that have a milder charge's shape do count, as do most pairs with v_O at +2. Such states weren't searched in full. A state's energy is its cell's less the perfect cell's, with its electrons exchanged at the valence band's top and no reservoir for its atoms. Its nearest atoms are in Å from its middle. An atom's moment is the spin in its share of the cell, which can be a neighbour's dangling bond's. A small v is a vacancy.", "notes_with_values_in_HSE06_unless_they_name_another_method": ["Some of these results are doubtful; see the notes after them."], "band_gap_eV": {"HSE06": 5.69, "PBE0": 6.45, "r2SCAN": 4.59}, "binding_energies": {"at_fixed_charge": [{"reaction": "C_O(+6) + v_O(+2) → C_O–v_O(+8)", "binding_eV": {"HSE06": -2.37, "PBE0": -2.38, "r2SCAN": -2.3, "r2SCAN_in_the_large_cell": -2.32}}, {"reaction": "C_O(+4) + v_O(+2) → C_O–v_O(+6)", "binding_eV": {"HSE06": -0.62, "PBE0": -0.63, "r2SCAN": -0.59, "r2SCAN_in_the_large_cell": -0.58}}, {"reaction": "C_O(+2) + v_O(+2) → C_O–v_O(+4)", "binding_eV": {"HSE06": 0.24, "PBE0": 0.23, "r2SCAN": 0.16, "r2SCAN_in_the_large_cell": 0.14}}, {"reaction": "C_O(-2) + v_O(+2) → C_O–v_O(0)", "binding_eV": {"HSE06": 2.0, "PBE0": 2.01, "r2SCAN": 1.97, "r2SCAN_in_the_large_cell": 1.99}}, {"reaction": "C_O(-2) + v_O(+1) → C_O–v_O(-1)", "binding_eV": {"HSE06": 1.1, "PBE0": 1.1, "r2SCAN": 1.09, "r2SCAN_in_the_large_cell": 1.1}}, {"reaction": "C_O(-2) + v_O(0) → C_O–v_O(-2)", "binding_eV": {"HSE06": 0.29, "PBE0": 0.28, "r2SCAN": 0.3, "r2SCAN_in_the_large_cell": 0.32}}], "by_fermi_level_in_HSE06": [{"fermi_level": "the host's own trapped hole's", "reaction": "C_O(+6) + v_O(+2) → C_O–v_O(+8)", "binding_eV": {"HSE06": -2.37}}, {"fermi_level": "mid-gap", "reaction": "C_O(+3) + v_O(+2) + 5 e⁻ → C_O–v_O(0)", "binding_eV": {"HSE06": 1.58}}, {"fermi_level": "the conduction band's bottom", "reaction": "C_O(-2) + v_O(-2) → C_O–v_O(-2) + 2 e⁻", "binding_eV": {"HSE06": -0.13}}], "between_neutral_defects_in_HSE06": {"binding_eV": {"HSE06": 3.82}, "with_their_carriers_in_the_crystal": []}, "further_apart_in_r2SCAN": {"charge": 0, "about": "Some pairings beyond nearest neighbours, on the nearest pair's kinds of site, each relaxed once at its spin, with no search. A negative energy means that it's bound more strongly.", "pairings": [{"sites_apart_Å": 3.56, "energy_above_the_nearest_pair_eV": {"r2SCAN": 1.17}}, {"sites_apart_Å": 4.03, "energy_above_the_nearest_pair_eV": {"r2SCAN": 0.71}}, {"sites_apart_Å": 4.03, "energy_above_the_nearest_pair_eV": {"r2SCAN": 1.01}}, {"sites_apart_Å": 4.17, "energy_above_the_nearest_pair_eV": {"r2SCAN": 1.03}}, {"sites_apart_Å": 4.26, "energy_above_the_nearest_pair_eV": {"r2SCAN": 0.68}}, {"sites_apart_Å": 4.61, "energy_above_the_nearest_pair_eV": {"r2SCAN": 1.18}}, {"sites_apart_Å": 4.72, "energy_above_the_nearest_pair_eV": {"r2SCAN": 1.22}}, {"sites_apart_Å": 4.81, "energy_above_the_nearest_pair_eV": {"r2SCAN": 1.38}}]}}, "stable_charges_in_HSE06": [8, 6, 4, 0, -1, -2], "charge_transition_levels": [{"transition": "(+8/+6)", "above_valence_band_eV": {"HSE06": 1.19, "PBE0": 1.57, "r2SCAN": 0.41, "r2SCAN_in_the_large_cell": 0.4}, "below_conduction_band_in_HSE06_eV": 4.5}, {"transition": "(+6/+4)", "above_valence_band_eV": {"HSE06": 2.35, "PBE0": 2.74, "r2SCAN": 1.56, "r2SCAN_in_the_large_cell": 1.58}, "below_conduction_band_in_HSE06_eV": 3.33}, {"transition": "(+4/0)", "above_valence_band_eV": {"HSE06": 2.48, "PBE0": 2.87, "r2SCAN": 1.69, "r2SCAN_in_the_large_cell": 1.68}, "below_conduction_band_in_HSE06_eV": 3.2}, {"transition": "(0/-1)", "above_valence_band_eV": {"HSE06": 4.53, "PBE0": 4.92, "r2SCAN": 3.73, "r2SCAN_in_the_large_cell": 3.74}, "below_conduction_band_in_HSE06_eV": 1.16}, {"transition": "(-1/-2)", "above_valence_band_eV": {"HSE06": 4.83, "PBE0": 5.22, "r2SCAN": 4.08, "r2SCAN_in_the_large_cell": 4.08}, "below_conduction_band_in_HSE06_eV": 0.86}], "levels_of_metastable_charges_between": [{"transition": "(+8/+7)", "above_valence_band_eV": {"HSE06": 1.94, "r2SCAN": 1.15}, "below_conduction_band_in_HSE06_eV": 3.75}, {"transition": "(+7/+6)", "above_valence_band_eV": {"HSE06": 0.45, "r2SCAN": -0.34}, "below_conduction_band_in_HSE06_eV": 5.24}, {"transition": "(+6/+5)", "above_valence_band_eV": {"HSE06": 2.5, "r2SCAN": 1.65}, "below_conduction_band_in_HSE06_eV": 3.19}, {"transition": "(+5/+4)", "above_valence_band_eV": {"HSE06": 2.21, "r2SCAN": 1.46}, "below_conduction_band_in_HSE06_eV": 3.48}, {"transition": "(+4/+3)", "above_valence_band_eV": {"HSE06": 2.54, "r2SCAN": 1.66}, "below_conduction_band_in_HSE06_eV": 3.15}, {"transition": "(+3/+2)", "above_valence_band_eV": {"HSE06": 2.69, "r2SCAN": 1.97}, "below_conduction_band_in_HSE06_eV": 3.0}, {"transition": "(+2/+1)", "above_valence_band_eV": {"HSE06": 2.41, "r2SCAN": 1.51}, "below_conduction_band_in_HSE06_eV": 3.28}, {"transition": "(+1/0)", "above_valence_band_eV": {"HSE06": 2.29, "r2SCAN": 1.61}, "below_conduction_band_in_HSE06_eV": 3.4}], "levels_at_or_just_beyond_an_edge_in_HSE06": [{"transition": "(-2/-3)", "above_valence_band_eV": {"HSE06": 5.83, "PBE0": 6.24, "r2SCAN": 4.98, "r2SCAN_in_the_large_cell": 5.0}, "below_conduction_band_in_HSE06_eV": -0.15, "below_conduction_band_in_PBE0_eV": 0.21}], "parts_alone": {"C_O": {"stable_charges_in_HSE06": [6, 4, 3, 1, -2], "charge_transition_levels": [{"transition": "(+6/+4)", "above_valence_band_eV": {"HSE06": 2.06, "PBE0": 2.44, "r2SCAN": 1.26, "r2SCAN_in_the_large_cell": 1.26}, "below_conduction_band_in_HSE06_eV": 3.62}, {"transition": "(+4/+3)", "above_valence_band_eV": {"HSE06": 2.62, "PBE0": 3.0, "r2SCAN": 1.74, "r2SCAN_in_the_large_cell": 1.76}, "below_conduction_band_in_HSE06_eV": 3.07}, {"transition": "(+3/+1)", "above_valence_band_eV": {"HSE06": 2.87, "PBE0": 3.25, "r2SCAN": 2.06, "r2SCAN_in_the_large_cell": 2.05}, "below_conduction_band_in_HSE06_eV": 2.82}, {"transition": "(+1/-2)", "above_valence_band_eV": {"HSE06": 2.97, "PBE0": 3.36, "r2SCAN": 2.19, "r2SCAN_in_the_large_cell": 2.2}, "below_conduction_band_in_HSE06_eV": 2.72}], "levels_of_metastable_charges_between": [{"transition": "(+6/+5)", "above_valence_band_eV": {"HSE06": 2.76, "r2SCAN": 1.94}, "below_conduction_band_in_HSE06_eV": 2.93}, {"transition": "(+5/+4)", "above_valence_band_eV": {"HSE06": 1.36, "r2SCAN": 0.58}, "below_conduction_band_in_HSE06_eV": 4.32}, {"transition": "(+3/+2)", "above_valence_band_eV": {"HSE06": 2.95, "PBE0": 3.33, "r2SCAN": 2.12, "r2SCAN_in_the_large_cell": 2.11}, "below_conduction_band_in_HSE06_eV": 2.74}, {"transition": "(+2/+1)", "above_valence_band_eV": {"HSE06": 2.79, "PBE0": 3.17, "r2SCAN": 1.99, "r2SCAN_in_the_large_cell": 1.99}, "below_conduction_band_in_HSE06_eV": 2.9}, {"transition": "(+1/0)", "above_valence_band_eV": {"HSE06": 3.08, "PBE0": 3.48, "r2SCAN": 2.31, "r2SCAN_in_the_large_cell": 2.32}, "below_conduction_band_in_HSE06_eV": 2.61}, {"transition": "(0/-1)", "above_valence_band_eV": {"HSE06": 2.87, "PBE0": 3.24, "r2SCAN": 1.99, "r2SCAN_in_the_large_cell": 2.0}, "below_conduction_band_in_HSE06_eV": 2.82}, {"transition": "(-1/-2)", "above_valence_band_eV": {"HSE06": 2.96, "PBE0": 3.36, "r2SCAN": 2.26, "r2SCAN_in_the_large_cell": 2.28}, "below_conduction_band_in_HSE06_eV": 2.73}]}, "v_O": {"stable_charges_in_HSE06": [2, 1, 0, -1, -2], "charge_transition_levels": [{"transition": "(+2/+1)", "above_valence_band_eV": {"HSE06": 3.63, "PBE0": 4.01, "r2SCAN": 2.85, "r2SCAN_in_the_large_cell": 2.85}, "below_conduction_band_in_HSE06_eV": 2.05}, {"transition": "(+1/0)", "above_valence_band_eV": {"HSE06": 4.02, "PBE0": 4.4, "r2SCAN": 3.3, "r2SCAN_in_the_large_cell": 3.3}, "below_conduction_band_in_HSE06_eV": 1.67}, {"transition": "(0/-1)", "above_valence_band_eV": {"HSE06": 5.32, "PBE0": 5.72, "r2SCAN": 4.47, "r2SCAN_in_the_large_cell": 4.47}, "below_conduction_band_in_HSE06_eV": 0.37}, {"transition": "(-1/-2)", "above_valence_band_eV": {"HSE06": 5.64, "PBE0": 6.05, "r2SCAN": 4.76, "r2SCAN_in_the_large_cell": 4.76}, "below_conduction_band_in_HSE06_eV": 0.05}]}}, "states": [{"method": "HSE06", "charge": 8, "stable_for_fermi_levels_eV": [0.0, 1.19], "net_spin_μB": 0, "structure": "One C lies between the sites, with 3 O at 1.26 to 1.28 Å and 3 Hf at 2.50 to 2.85 Å. A 4-fold site of O is empty, 3.58 Å from the C. A 3-fold site of O is empty, 2.46 Å from the C. The two empty sites are 2.93 Å apart. Of the host's other atoms, these have drawn apart: Hf–O from 2.05 to 2.73 Å and Hf–O from 2.14 to 3.16 Å.", "energy_eV": {"HSE06": 873.311}, "of_which_Kumagai_Oba_correction_eV": 5.129, "nearest_atoms": ["C 0.66 -0.05 1.67", "O 0.32 1.17 1.59", "O 0.70 -0.59 2.83", "O 0.89 -0.79 0.66", "O -1.09 1.06 -1.02", "Hf -0.71 2.76 0.25", "O -1.61 -3.24 -1.38", "O -3.24 -0.59 -1.99", "Hf -0.65 -2.66 0.37", "Hf -2.91 0.10 -0.11", "Hf -0.05 0.43 -2.62", "Hf 2.69 0.05 -0.31", "O 1.48 -0.65 -1.82", "Hf -2.49 -2.22 -2.98", "Hf -1.40 0.48 2.99", "O -1.66 -1.00 1.35", "O -0.87 -1.04 -3.76", "O 1.10 3.49 0.55", "O 1.07 1.94 -3.09", "Hf 2.06 -2.36 2.46", "O 3.00 1.50 1.17", "O 3.39 -1.06 1.37"], "next_state_found": {"method": "HSE06", "higher_by_eV": {"HSE06": 0.09}, "net_spin_μB": 0, "structure": "One C lies between the sites, with 4 O at 1.36 to 1.42 Å and 3 Hf at 2.66 to 2.70 Å. A 3-fold site of O is empty, 2.63 Å from the C. A 4-fold site of O is empty, 2.70 Å from the C. The two empty sites are 4.72 Å apart. Of the host's other atoms, these have drawn apart: Hf–O from 2.14 to 2.99 Å, Hf–O from 2.14 to 2.93 Å and Hf–O from 2.16 to 3.21 Å."}}, {"method": "HSE06", "charge": 7, "stable_for_fermi_levels_eV": null, "net_spin_μB": 1, "structure": "One C lies between the sites, with 3 O at 1.34 to 1.37 Å and 2 Hf at 2.62 to 2.69 Å. A 4-fold site of O is empty, 2.11 Å from the C. A 3-fold site of O is empty, 5.22 Å from the C. The two empty sites are 3.25 Å apart. Its largest moments, in μB, are 0.57 on C and 0.10 on O.", "energy_eV": {"HSE06": 875.247}, "of_which_Kumagai_Oba_correction_eV": 3.684}, {"method": "HSE06", "charge": 6, "stable_for_fermi_levels_eV": [1.19, 2.35], "net_spin_μB": 0, "structure": "One C lies between the sites, with 2 O at 1.28 to 1.30 Å and 2 Hf at 2.39 to 2.70 Å. A 3-fold site of O is empty, 1.97 Å from the C. A 3-fold site of O is empty, 2.11 Å from the C. The two empty sites are 2.83 Å apart. Of the host's other atoms, these have drawn apart: Hf–O from 2.14 to 2.81 Å.", "energy_eV": {"HSE06": 875.693}, "of_which_Kumagai_Oba_correction_eV": 2.936, "nearest_atoms": ["C 0.05 -0.29 0.93", "O -0.07 0.46 1.96", "O -0.57 -1.42 1.13", "O -2.26 -1.56 -1.74", "Hf -1.68 2.61 -0.30", "Hf -1.07 -0.39 -2.97", "Hf 1.75 -0.12 -0.73", "O 0.55 0.61 -2.16", "Hf -1.62 -2.89 -0.22", "Hf 1.12 2.32 1.98", "O 2.43 1.06 0.87", "O -0.69 3.03 1.52", "O 2.16 -1.57 0.72", "O -0.26 3.88 -0.99", "O 0.17 -1.89 -3.51", "Hf -2.19 -0.49 2.43", "O 0.23 -3.61 0.05", "O -2.10 1.09 -1.65", "O -2.57 0.96 0.94", "O 2.07 3.65 0.74"], "next_state_found": {"method": "HSE06", "higher_by_eV": {"HSE06": 0.34}, "net_spin_μB": 0, "structure": "One O lies between the sites, with 1 C at 1.28 Å, 5 O at 2.20 to 2.79 Å and 2 Hf at 2.36 to 2.39 Å. One C lies between the sites, with 2 O at 1.28 to 1.29 Å and 2 Hf at 2.38 to 2.70 Å. A 3-fold site of O is empty, 2.09 Å from the O and 2.58 Å from the C. A 3-fold site of O is empty, 2.35 Å from the O and 1.37 Å from the C. A 3-fold site of O is empty, 1.00 Å from the O and 2.11 Å from the C. Those two atoms are 1.28 Å apart. Of the host's other atoms, these have drawn apart: Hf–O from 2.14 to 2.90 Å."}}, {"method": "HSE06", "charge": 5, "stable_for_fermi_levels_eV": null, "net_spin_μB": 1, "structure": "One C lies between the sites, with 2 O at 1.38 to 1.39 Å and 3 Hf at 2.31 to 2.68 Å. A 3-fold site of O is empty, 2.82 Å from the C. A 3-fold site of O is empty, 1.17 Å from the C. The two empty sites are 3.95 Å apart. Of the host's other atoms, these have drawn apart: Hf–O from 2.14 to 3.04 Å. Its largest moments, in μB, are 0.55 on C, 0.10 on O and 0.10 on O.", "energy_eV": {"HSE06": 878.19}, "of_which_Kumagai_Oba_correction_eV": 1.971}, {"method": "HSE06", "charge": 4, "stable_for_fermi_levels_eV": [2.35, 2.48], "net_spin_μB": 0, "structure": "One C lies between the sites, with 2 O at 1.48 to 1.49 Å and 3 Hf at 2.30 to 2.39 Å. A 4-fold site of O is empty, 1.78 Å from the C. A 3-fold site of O is empty, 1.51 Å from the C. The two empty sites are 2.93 Å apart.", "energy_eV": {"HSE06": 880.398}, "of_which_Kumagai_Oba_correction_eV": 1.176, "nearest_atoms": ["C 0.32 -0.35 -0.19", "O 1.21 -0.34 -1.37", "O 0.40 -1.81 0.07", "Hf -0.73 1.50 0.70", "Hf 2.42 -1.23 0.26", "O -3.39 -0.49 -1.58", "Hf 1.83 1.09 2.96", "Hf -0.36 -1.64 -2.08", "Hf -3.03 -1.22 0.31", "O 3.16 -0.08 1.82", "O -1.79 2.29 -0.95", "Hf -2.57 1.11 -2.51", "O 0.10 2.06 2.48", "O -1.76 -0.10 1.76", "O -0.97 -0.10 -3.28", "O -1.76 -2.65 -0.93", "O 0.63 -0.48 3.47", "O 0.54 2.86 -0.08", "O 2.82 2.55 1.65"], "next_state_found": {"method": "HSE06", "higher_by_eV": {"HSE06": 0.24}, "net_spin_μB": 0, "structure": "One C lies between the sites, with 2 O at 1.42 to 1.51 Å and 3 Hf at 2.16 to 2.52 Å. A 3-fold site of O is empty, 1.55 Å from the C. A 3-fold site of O is empty, 1.73 Å from the C. The two empty sites are 2.83 Å apart."}}, {"method": "HSE06", "charge": 3, "stable_for_fermi_levels_eV": null, "net_spin_μB": 1, "structure": "One C lies between the sites, with 1 O at 1.42 Å and 2 Hf at 2.20 to 2.29 Å. A 3-fold site of O is empty, 2.36 Å from the C. A 3-fold site of O is empty, 1.06 Å from the C. The two empty sites are 2.83 Å apart. Its largest moments, in μB, are 0.71 on C.", "energy_eV": {"HSE06": 882.936}, "of_which_Kumagai_Oba_correction_eV": 0.663}, {"method": "HSE06", "charge": 2, "stable_for_fermi_levels_eV": null, "net_spin_μB": 0, "structure": "One C lies between the sites, with 1 O at 1.49 Å and 3 Hf at 2.10 to 2.35 Å. A 3-fold site of O is empty, 1.33 Å from the C. A 4-fold site of O is empty, 1.54 Å from the C. The two empty sites are 2.53 Å apart.", "energy_eV": {"HSE06": 885.628}, "of_which_Kumagai_Oba_correction_eV": 0.243}, {"method": "HSE06", "charge": 1, "stable_for_fermi_levels_eV": null, "net_spin_μB": 1, "structure": "One C lies 0.45 Å from a 4-fold site of O, with 4 Hf at 2.12 to 2.37 Å and 2 O at 2.59 to 2.65 Å. A 3-fold site of O is empty, 2.09 Å from the C. Its largest moments, in μB, are 0.68 on C.", "energy_eV": {"HSE06": 888.038}, "of_which_Kumagai_Oba_correction_eV": 0.039}, {"method": "HSE06", "charge": 0, "stable_for_fermi_levels_eV": [2.48, 4.53], "net_spin_μB": 0, "structure": "One C lies 0.38 Å from a 4-fold site of O, with 4 Hf at 2.07 to 2.24 Å and 1 O at 2.69 Å. A 3-fold site of O is empty, 2.16 Å from the C.", "energy_eV": {"HSE06": 890.328}, "of_which_Kumagai_Oba_correction_eV": 0, "nearest_atoms": ["C 0.98 0.23 0.40", "Hf -0.20 -0.92 1.66", "Hf 0.32 1.44 -1.20", "Hf 2.28 -1.22 -0.63", "Hf 1.90 1.67 1.84", "Hf -2.89 -1.40 -0.71", "O -1.95 -1.89 1.07", "O -0.64 0.47 -2.82", "O 0.87 2.91 0.24", "O -1.57 2.26 -1.30", "O -1.50 -2.69 -1.42", "O 1.82 0.21 -2.22", "O 0.81 -2.54 0.37", "O -1.47 0.58 2.25", "O 0.88 0.15 3.21", "O -3.37 0.13 -2.07", "O -3.77 0.22 0.52"]}, {"method": "HSE06", "charge": -1, "stable_for_fermi_levels_eV": [4.53, 4.83], "net_spin_μB": 1, "structure": "One C lies on a 4-fold site of O, with 4 Hf at 2.09 to 2.17 Å and 1 O at 2.68 Å. A 3-fold site of O is empty, 2.32 Å from the C. Its largest moments, in μB, are 0.32 on Hf, 0.15 on Hf and 0.15 on Hf.", "energy_eV": {"HSE06": 894.86}, "of_which_Kumagai_Oba_correction_eV": 0.142, "nearest_atoms": ["C 1.06 0.23 0.42", "Hf -0.29 -0.89 1.55", "Hf 0.20 1.35 -1.16", "Hf -2.84 -1.35 -0.69", "Hf 2.23 -1.22 -0.65", "Hf 1.84 1.66 1.84", "O -2.04 -1.96 1.12", "O -0.70 0.51 -2.91", "O 0.76 2.89 0.24", "O 1.73 0.18 -2.23", "O -1.58 -2.74 -1.43", "O -1.64 2.31 -1.35", "O 0.80 0.16 3.18", "O 0.75 -2.53 0.33", "O -1.54 0.59 2.23", "O -3.45 0.14 -2.09"]}, {"method": "HSE06", "charge": -2, "stable_for_fermi_levels_eV": [4.83, 5.69], "net_spin_μB": 0, "structure": "One C lies on a 4-fold site of O, with 4 Hf at 2.08 to 2.15 Å and 1 O at 2.62 Å. A 4-fold site of O is empty, 2.48 Å from the C.", "energy_eV": {"HSE06": 899.69}, "of_which_Kumagai_Oba_correction_eV": 0.479, "nearest_atoms": ["C 0.24 -1.22 0.08", "Hf 0.89 0.15 1.52", "Hf -0.84 -0.27 -1.48", "Hf 1.31 2.30 -1.05", "Hf -1.27 -2.35 1.06", "Hf 1.27 -2.74 -1.02", "Hf -1.31 2.75 1.11", "O 2.07 1.67 0.81", "O -0.68 1.29 2.50", "O -2.18 -1.71 -0.79", "O 0.21 1.30 -2.67", "O 0.71 -1.38 -2.59", "O 0.25 3.88 0.14", "O -0.21 -1.37 2.82", "O -0.25 -4.01 -0.07", "O -2.62 0.85 -1.78", "O -2.07 3.43 -0.77", "O -3.03 1.67 0.83"], "next_state_found": {"method": "HSE06", "higher_by_eV": {"HSE06": 0.08}, "net_spin_μB": 0, "structure": "One C lies on a 4-fold site of O, with 4 Hf at 2.11 to 2.13 Å and 2 O at 2.64 to 2.68 Å. A 4-fold site of O is empty, 2.55 Å from the C."}}, {"method": "HSE06", "charge": -3, "stable_for_fermi_levels_eV": null, "net_spin_μB": 1, "structure": "One C lies on a 4-fold site of O, with 4 Hf at 2.08 to 2.17 Å and 1 O at 2.65 Å. A 4-fold site of O is empty, 2.62 Å from the C. Its largest moments, in μB, are 0.27 on Hf and 0.22 on Hf.", "energy_eV": {"HSE06": 905.525}, "of_which_Kumagai_Oba_correction_eV": 0.957}, {"method": "HSE06", "charge": -4, "stable_for_fermi_levels_eV": null, "net_spin_μB": 0, "structure": "One C lies on a 4-fold site of O, with 4 Hf at 2.09 to 2.14 Å and 2 O at 2.67 to 2.68 Å. A 4-fold site of O is empty, 2.55 Å from the C.", "energy_eV": {"HSE06": 911.54}, "of_which_Kumagai_Oba_correction_eV": 1.611}, {"method": "HSE06", "charge": -5, "stable_for_fermi_levels_eV": null, "net_spin_μB": 1, "structure": "One C lies on a 4-fold site of O, with 4 Hf at 2.09 to 2.16 Å and 2 O at 2.68 Å. A 4-fold site of O is empty, 2.55 Å from the C. Its largest moments, in μB, are 0.24 on Hf, 0.21 on Hf, 0.10 on Hf and 0.10 on Hf.", "energy_eV": {"HSE06": 917.759}, "of_which_Kumagai_Oba_correction_eV": 2.44}, {"method": "HSE06", "charge": -6, "stable_for_fermi_levels_eV": null, "net_spin_μB": 0, "structure": "One C lies on a 4-fold site of O, with 4 Hf at 2.09 to 2.14 Å and 2 O at 2.62 to 2.64 Å. A 3-fold site of O is empty, 2.98 Å from the C. Of the host's other atoms, these have drawn together: Hf–Hf from 3.91 to 2.97 Å and Hf–Hf from 4.02 to 3.34 Å. Of the host's other atoms, these have drawn apart: Hf–O from 2.16 to 2.99 Å.", "energy_eV": {"HSE06": 924.276}, "of_which_Kumagai_Oba_correction_eV": 3.269}], "search": {"charges_tried": [-6, -5, -4, -3, -2, -1, 0, 1, 2, 3, 4, 5, 6, 7, 8], "r2SCAN_relaxations_in_the_small_cell": 925, "r2SCAN_relaxations_in_the_main_cell": 96, "HSE06_relaxations": 57}, "host_crystal": {"lattice": "relaxed in r²SCAN", "primitive_cell_Å": ["5.1140 0.0000 -0.0063", "0.0000 5.1815 0.0000", "-0.8642 0.0000 5.2243"], "atoms_Å": ["Hf 0.8923 0.2168 1.5230", "Hf 3.3574 4.9648 3.6950", "Hf 3.7896 2.8075 1.0828", "Hf 0.4602 2.3740 4.1351", "O -0.1845 3.8465 2.7241", "O 4.4343 1.3350 2.4938", "O 4.0022 1.2557 5.1060", "O 0.2476 3.9258 0.1120", "O 1.6318 0.8613 3.4243", "O 2.6180 4.3202 1.7937", "O 2.1859 3.4521 4.4058", "O 2.0639 1.7294 0.8121"], "static_permittivity_in_r2SCAN_xx_yy_zz": [19.8, 18.3, 15.0], "supercells": {"small": {"atoms": 96, "nearest_image_Å": 10.6}, "main": {"atoms": 144, "nearest_image_Å": 12.4, "matrix": [[-1, 2, -1], [1, 2, 1], [2, -1, -1]], "k_point": [0.23, -0.23, -0.208]}, "large": {"atoms": 288, "nearest_image_Å": 15.9}}}, "notes_on_the_results": {"notes_with_values_in_HSE06_unless_they_name_another_method": ["C_O–v_O(+8) has a charge correction of 5.1 eV, so its energy is less sure.", "C_O–v_O(+8) fits a point charge poorly, so its correction may be off by 0.4 eV, by a rough estimate.", "C_O–v_O(+6) has a charge correction of 2.9 eV, so its energy is less sure.", "C_O–v_O(+6) fits a point charge poorly, so its correction may be off by 0.2 eV, by a rough estimate.", "C_O(+6) has more of the host's atoms off their sites than at -2, so its further carriers may be held by the rearranged host as much as by the defect.", "C_O(+6) has a charge correction of 3.3 eV, so its energy is less sure.", "C_O(+6) fits a point charge poorly, so its correction may be off by 0.2 eV, by a rough estimate.", "C_O(+2) has another spin within 0.1 eV, so its spin is undecided.", "v_O(-2) has another spin within 0.1 eV, so its spin is undecided.", "In HSE06 the host traps a hole by itself, 0.10 eV from the band's edge, so a further one that a defect holds no more than 0.05 eV deeper isn't counted."]}, "run_times": ["search of many r²SCAN relaxations, four at a time, in the small cell, 20 runs (95 to 96 atoms): 1,861 to 5,581 s each on 16 vCPUs (AMD EPYC).", "r²SCAN relaxation, in the main cell, 105 runs: 79 to 913 s each on 8 vCPUs (AMD EPYC, Intel Xeon).", "HSE06 band edges, in the primitive cell (12 atoms): 17 s on 32 vCPUs (AMD EPYC).", "r²SCAN band edges, in the primitive cell, 2 runs (12 atoms): 8 to 42 s each on 32 vCPUs (AMD EPYC).", "HSE06 relaxation, in the main cell, 58 runs: 7 to 26 s each on one H100.", "r²SCAN relaxation, in the large cell: 94 s on 32 vCPUs (AMD EPYC).", "r²SCAN relaxation, in the large cell, 7 runs: 6 to 13 s each on one H100.", "PBE0 relaxation, in the main cell, 8 runs: 6 to 14 s each on one H100.", "PBE0 band edges, in the primitive cell (12 atoms): 15 s on 32 vCPUs (AMD EPYC)."]}